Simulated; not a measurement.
{"formula": "K2CuP", "space_group": "Cmcm", "property": "Bader charges", "method": {"name": "r²SCAN+rVV10, with Bader's analysis of the density", "program": "our DFT code", "known_error": "In our tests on over 100 crystals, our DFT code's and VASP's mean charges of an element differed by 0.01 e in the median, and by about 0.3 e at most, in perchlorates, where our DFT code's match a calculation with all the electrons."}, "notes": ["A Bader charge is not an oxidation state: in a salt it's usually smaller, and in an alloy it also counts how the atoms share the space.", "Our own script averages the atoms' charges, and gives any maximum of the density on a bond between two like atoms of a non-metal or metalloid to those atoms.", "The remaining notes are on the crystal's structure and ground state.", "The gap in r²SCAN+rVV10 is typically 20 to 30% too narrow, by our tests."], "values": {"mean_charges_e": {"K": 0.74, "Cu": -0.11, "P": -1.36}, "mean_basin_volumes_Å3": {"K": 21.8, "Cu": 22.8, "P": 35.4}}, "structure": {"cell": {"a": 9.767, "b": 7.371, "c": 5.651}, "sites": [["K", "8g", 0.1684, 0.3571, 0.25], ["Cu", "4a", 0, 0, 0], ["P", "4c", 0, 0.7668, 0.25]], "relaxed_in": "r²SCAN+rVV10", "starting_structure": "a calculated one from the Materials Project"}, "ground_state": {"method": "r²SCAN+rVV10", "program": "our DFT code", "energy_above_hull_meV_per_atom": 0, "magnetic_order": "none"}, "run_times": {"this_property": ["Our DFT code, r²SCAN+rVV10 single point with Bader charges (8 atoms, 192 k-points): 14 s on 4 vCPUs (AMD EPYC)."]}}